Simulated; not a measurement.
{"formula": "Cs2SO4", "space_group": "Pnma", "property": "relaxed structure and ground state", "method": {"name": "r²SCAN+rVV10", "program": "dft", "in_general": "The crystal is relaxed with density functional theory in a plane-wave PAW code, using r²SCAN+rVV10, with spin. That is r²SCAN, a meta-GGA functional, with the nonlocal rVV10 term for dispersion forces. DFT starts from a learned potential's guess (PET-MAD or PET-OMat) where that lies near the starting structure, and from the starting structure too where the guess goes far. A few collinear magnetic orders are tried wherever a moment survives, and the relaxation keeps the starting symmetry unless such an order lowers it. All this is at 0 K, for perfectly ordered crystals, without zero-point energy, spin–orbit coupling or a Hubbard U."}, "values": {"volume_Å3_per_atom": 19.58, "density_g_per_cm3": 4.38, "formation_energy_eV_per_atom": -2.108, "cohesive_energy_eV_per_atom": 4.4, "band_gap_eV": 6.16, "least_direct_gap_eV": 6.18, "magnetic_order": "none"}, "structure": {"cell": {"a": 8.165, "b": 6.196, "c": 10.837}, "sites": [["Cs", "4c", 0.0141, 0.25, 0.1986], ["Cs", "4c", 0.325, 0.25, 0.9079], ["S", "4c", 0.2574, 0.25, 0.5827], ["O", "4c", 0.2015, 0.25, 0.4519], ["O", "4c", 0.4388, 0.25, 0.589], ["O", "8d", 0.1922, 0.0542, 0.6452]], "relaxed_in": "r²SCAN+rVV10", "starting_structure": "a measured one from the Crystallography Open Database", "before_relaxation": {"space_group": "Pnma", "cell": {"a": 8.239, "b": 6.256, "c": 10.937}, "sites": [["Cs", "4c", 0.0112, 0.25, 0.2015], ["Cs", "4c", 0.323, 0.25, 0.9094], ["S", "4c", 0.2594, 0.25, 0.5827], ["O", "4c", 0.2023, 0.25, 0.4546], ["O", "4c", 0.4374, 0.25, 0.5867], ["O", "8d", 0.1961, 0.0576, 0.6446]]}}, "measured": ["Measured at an unlisted temperature: a = 8.239 Å, b = 6.256 Å and c = 10.937 Å (Weber et al., Journal of Physics: Condensed Matter 1, 8543, 1989; COD 1530987). The relaxed volume is 2.8% smaller. In the measured cell, the relaxed fractional coordinates put every atom within 0.04 Å of its measured place."], "notes_on_the_results": {"notes": ["Relaxed Cs₂SO₄: space group Pnma, 28 atoms in the primitive cell, 19.58 Å³ per atom, 4.38 g/cm³", "Neighbours: Cs1 has 9 O at 3.03 to 3.34 Å. Cs2 has 11 O at 3.14 to 3.58 Å [2 more O at 4.25 Å]. S has 4 O (1 at 1.48 and 3 at 1.49 Å). O1 has 1 S at 1.49 Å and 5 Cs (1 at 3.03, 3 at 3.14 and 1 at 3.43 Å). O2 has 1 S at 1.48 Å and 5 Cs at 3.15 to 3.58 Å. O3 has 1 S at 1.49 Å and 5 Cs at 3.04 to 3.29 Å. The shortest Cs–S distance is 3.53 Å.", "Formation energy: −2.108 eV per atom, from bcc Cs (space group Im-3m), orthorhombic S₈ (space group Fddd) and O₂ molecules.", "Magnetism: no moments survive from a start with parallel spins.", "Band gap (r²SCAN+rVV10): 6.16 eV, indirect, from a point near k = (0, 0.26, 0) to Γ. At their nearest, the two edges' k-points lie 0.27 Å⁻¹ apart. The least direct gap is 6.18 eV, at Γ. Here k is in the reciprocal axes of the conventional cell."]}, "run_times": {"this_calculation": ["r²SCAN+rVV10 single point, 2 runs (28 atoms): 9 s (72 k-points) and 24 s (24 k-points, spin-polarised) on 16 vCPUs (AMD EPYC).", "r²SCAN+rVV10 relaxation (28 atoms, 24 k-points, 6 steps): 53 s on 16 vCPUs (AMD EPYC).", "r²SCAN+rVV10 single point with band energies, 2 runs (28 atoms, 24 k-points): 9 s (bands at 11 k-points) and 14 s (bands at 43 k-points) on 16 vCPUs (AMD EPYC).", "Together these used 29 vCPU-minutes."]}}